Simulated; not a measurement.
{"formula": "TiSi2O6", "space_group": "C2/c", "property": "point defect", "of": {"defect": "Si vacancy"}, "method": {"name": "HSE06 supercell at one k-point, with the atoms held where r²SCAN left them after a search in PBEsol, and corrected for its size", "program": "VASP 6.6.1, with our DFT code for the band gap and the permittivities, and pydefect 0.10.1 for the correction"}, "notes": ["Charges from +4 to −4 were calculated, in a supercell of 72 atoms whose images lie 9.6 Å apart. There, at one mean-value k-point, away from Γ, VASP relaxed 78 defect structures with PBEsol, and then, with r²SCAN, the best at each charge that the defect held. A relaxation stops, often at its first step in the second functional, once it is predicted to gain under 4 meV more in the first or 8 meV in the second, and that gain is counted. One that runs out of steps may have up to 50 meV left. The size correction (after Kumagai and Oba) uses a static permittivity of 7.9 to 10.0 by axis.", "At a charge of −2 or above, the vacancy's holes can bond the anions around it in many ways. So further starting structures brought those anions together, or moved one towards the empty site. The most promising new structures, if any, were also relaxed in r²SCAN, and count where it finds them clearly lower. A still lower one isn't ruled out.", "Only the nearest neighbours are listed, so longer bonds may be left out.", "The remaining notes are on the crystal's structure and ground state.", "In a wide-gap oxide of Ti, V, Nb, Ta, Mo or W, the gap in r²SCAN is typically 0 to 15% below the measured edge of absorption, by our tests."], "caution": "Some of these results are doubtful; see the notes after them.", "values": {"host_band_gap_eV": 5.21, "stable_charges": null, "transition_levels": [{"charges": "+3/+1", "above_valence_band_eV": null, "below_conduction_band_eV": null}, {"charges": "+1/-1", "above_valence_band_eV": null, "below_conduction_band_eV": null}, {"charges": "-1/-2", "above_valence_band_eV": 3.5, "below_conduction_band_eV": 1.72}, {"charges": "-2/-4", "above_valence_band_eV": null, "below_conduction_band_eV": null}]}, "structure": {"cell": {"a": 9.615, "b": 8.729, "c": 5.312, "beta": 109.93}, "sites": [["Ti", "4e", 0, 0.1083, 0.25], ["Si", "8f", 0.2017, 0.4164, 0.2499], ["O", "8f", 0.1166, 0.0697, 0.6332], ["O", "8f", 0.1397, 0.2422, 0.2226], ["O", "8f", 0.1419, 0.4931, 0.9574]], "relaxed_in": "r²SCAN", "starting_structure": "a calculated one from the Materials Project"}, "ground_state": {"method": "r²SCAN", "program": "our DFT code", "energy_above_hull_meV_per_atom": 24, "magnetic_order": "none"}, "notes_on_the_results": {"notes": ["VASP then ran HSE06 on nine of the defect's structures and on the perfect cell, with the atoms held. Those are the states that were stable in r²SCAN or might become so, and the hybrid hasn't tested any other charge. The valence-band top is the perfect cell's highest level, moved by r²SCAN's step from its k-point to the true top, and the gap of 5.2 eV is HSE06's by our DFT code.", "The study in r²SCAN has these doubts. At a charge of +3, but for the move of the valence-band top to HSE06's, holes are bound hardly more deeply than in the perfect crystal, if at all, and may lie on the host. So that charge isn't counted. The closed shell at a charge of +2 came out unstable beside a stable open one, from whose structure it wasn't started. So a lower form or spin of it may have been missed, and its energy and levels aren't settled. The closed shell at a charge of 0 came out unstable beside a stable open one, from whose structure it wasn't started. So a lower form or spin of it may have been missed, and its energy and levels aren't settled. That charge may be the lowest in mid-gap, so the energy there isn't settled. With the Fermi level at the conduction-band bottom, Ti on Si's site and a distant vacancy of Ti together may cost less, so there this vacancy may turn into such a pair. Whether a charge more positive than +2 is stable isn't known, since that turns on an energy that this method can't give. The hybrid ran only on its structures, so a level beside a charge of +3, +2 and 0 isn't settled here either.", "A hybrid can put a charge's structures and spins in another order than r²SCAN does, and tends to favour bonds between anions. So any other one that r²SCAN had relaxed was to be repeated too, if by r²SCAN's differences of energy it would come within 0.2 eV of being stable in HSE06, or within 0.8 eV where it has more such bonds than r²SCAN's choice. None came so near.", "As the Fermi level rises through the gap, the defect's charge seems to go from +3 to +1, then −1, then −2, then −4. (+3/+1) isn't settled, and came out 1.72 eV above the valence-band top and 3.50 eV below the conduction-band bottom. It takes more than one electron at once (negative U), and there the charge +2 lies 0.46 eV higher. (+1/−1) isn't settled, and came out 2.48 eV above the valence-band top and 2.73 eV below the conduction-band bottom. It takes more than one electron at once (negative U), and there the charge 0 lies 0.21 eV higher. (−1/−2) lies 3.50 eV above the valence-band top and 1.72 eV below the conduction-band bottom.", "At a charge of −4, its 4 nearest O (at first 1.61 to 1.65 Å away) move by 0.1 to 0.3 Å outwards. At a charge of −2, one Si atom nearby moves 1.2 Å, to lie between two empty sites, and then has 4 O at 1.60 to 1.64 Å, and two O have formed a bond of 1.47 Å. At a charge of −1, with one unpaired electron and 71% of the atoms' spin on one O, one O atom nearby moves 1.4 Å, and then has 1 O at 1.34 Å. At a charge of +1, with one unpaired electron and 86% of the atoms' spin on two O, one O atom nearby moves 1.7 Å, into the empty site, and then has 2 O at 1.32 to 1.41 Å. At a charge of +3, with one unpaired electron and 84% of the atoms' spin on three O, one O atom nearby moves 2.1 Å, into the empty site, and then has 1 O at 1.22 Å, while one other O atom moves 1.2 Å, and 4 atoms have between them formed 2 O–O bonds of 1.22 to 1.34 Å.", "At a charge of +1, HSE06 leaves a force of 1.9 eV/Å, net of any in the perfect cell, on an atom, so that state might gain up to some tenths of an eV by relaxing.", "In the study in r²SCAN, the last electron at a charge of −4 is bound hardly more deeply, if at all, than one that traps itself in the perfect crystal, which gains 0.75 eV with its self-interaction avoided. So it may belong or pass to the host, and that charge may not be stable. In such a compound of Ti, HSE06's gap may be too wide as well as too narrow, and the levels' depths err with it.", "Separate calculations, on this crystal or similar ones, suggest that, at a charge of −4, the vacancy may have a lower structure than this search found, in which an atom of another element has left its own site for the empty one. So the values that this is estimated to change most aren't given, and others may be off by some tenths of an eV. The other values and notes are for the structures that were found, which may persist behind a barrier that wasn't calculated."], "on_the_method": {"known_error": "This sort of defect wasn't checked systematically, but donors' levels deeper than 0.1 eV were 0.3 eV from measured ones on average, and anion vacancies' 0.5 eV."}}, "run_times": {"this_property": ["Our DFT code, r²SCAN single point (18 atoms, 48 k-points): 3 s on 16 vCPUs (AMD EPYC).", "Our DFT code, HSE06 single point with band energies (18 atoms, 30 k-points, bands at 3 k-points): 72 s on 16 vCPUs (Intel Xeon).", "Our DFT code, r²SCAN single point with band energies (18 atoms, 96 k-points, bands at 4 k-points): 2 s on one H100 GPU.", "Our DFT code, r²SCAN DFPT Γ-point phonons, permittivity and Born charges with their ground state (18 atoms, 48 k-points, further k-points of its own for the field's response): 4 s on one H100 GPU.", "pydefect, finite-size charge corrections, 82 runs: 1 to 3 s each on 4 vCPUs, summing to 3.1 min.", "Its runs, timed or not, include those on the perfect crystal, and the semilocal search for the defect's structures."]}}